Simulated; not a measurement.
{"formula": "Y2InB2", "space_group": "Cmmm", "property": "relaxed structure and formation energy", "method": {"name": "r²SCAN", "program": "dft", "known_error": "On alloys and other crystals with few anions or none in our tests, it missed measured formation enthalpies by 0.05 eV per atom and volumes by 1.5% on average. Its competing phases and elements may have used any of our builds. Put on one zero, their energies agreed within 0.13 meV per atom in nine of ten, but about one magnetic run in fifty ended in another state."}, "notes": ["A learned potential took the relaxation's first steps, and DFT finished it. No distortion of lower symmetry was looked for, except any that an order of spins or orbitals brings, so the crystal may be unstable against one.", "The hull is built from a list of measured and predicted phases of these elements, in the same method. Most of those were relaxed by a learned potential and then loosely by DFT, which in a few left the potential's cell as it was.", "In our tests the cohesive energies of 22 transition metals missed by 0.4 eV per atom on average, and a compound carries its elements' errors in proportion.", "The states at the Fermi level are averaged over about 0.1 eV.", "Our list of phases has no other structure of this formula, so none was compared."], "structure": {"cell": {"a": 3.202, "b": 15.92, "c": 3.608}, "sites": [["Y", "4i", 0, 0.148, 0], ["In", "2c", 0.5, 0, 0.5], ["B", "4j", 0, 0.2664, 0.5]], "relaxed_in": "r²SCAN", "before_relaxation": {"source": "a calculated one from the Open Quantum Materials Database", "space_group": "Cmmm", "cell": {"a": 3.204, "b": 15.978, "c": 3.604}, "sites": [["Y", "4i", 0, 0.1486, 0], ["In", "2c", 0.5, 0, 0.5], ["B", "4j", 0, 0.2664, 0.5]]}}, "values": {"formation_energy_eV_per_atom": -0.585, "energy_above_hull_meV_per_atom": 56, "cohesive_energy_eV_per_atom": 5.19, "band_gap_eV": 0.0, "states_at_fermi_level_per_eV_per_atom": 0.52, "unenhanced_sommerfeld_coefficient_mJ_per_K2_per_mol_of_atoms": 1.22, "density_g_per_cm3": 5.67, "volume_Å3_per_atom": 18.39, "magnetic_order": "none", "dimensions_of_bonding": 3, "is_polar": false, "nearest_neighbours_Å": {"B–B": 1.68, "Y–B": 2.61, "In–In": 3.2}, "neighbours": {"Y": "6 B (2 at 2.61 and 4 at 2.77 Å), 6 Y (2 at 3.20, 2 at 3.61 and 2 at 3.62 Å) and 4 In at 3.37 Å", "In": "4 In (2 at 3.20 and 2 at 3.61 Å) and 8 Y at 3.37 Å", "B": "2 B at 1.68 Å (144° apart) and 6 Y (2 at 2.61 and 4 at 2.77 Å)"}, "lowest_mixture_of_other_formulas": [{"formula": "Y2B5", "space_group": "P2_1/c", "share_of_atoms": 0.56, "formation_energy_eV_per_atom": -0.668, "structure_is_by_analogy": true}, {"formula": "YIn", "space_group": "Cmcm", "share_of_atoms": 0.24, "formation_energy_eV_per_atom": -0.621, "structure_is_by_analogy": true}, {"formula": "Y3In2", "space_group": "I4/mcm", "share_of_atoms": 0.2, "formation_energy_eV_per_atom": -0.592, "structure_is_by_analogy": true}], "energy_above_that_mixture_meV_per_atom": 56}, "notes_on_the_results": {"notes": ["The formation energy is relative to hcp Y (ferromagnetic in r²SCAN, unlike the real metal; the moments lower that metal by about 40 meV per Y atom), tetragonal In and α-rhombohedral B.", "The YIn in the mixture lies 17 meV per atom below a measured form, which is in space group Pm-3m (COD 1539397).", "No lower state came from starting with parallel or opposed spins. The first, coarse run had moments, which died in the relaxation."]}, "run_times": {"relaxation_and_ground_state": ["The learned potential PET-MAD, first guess at the structure, which DFT may not use (5 atoms): 10 s on 4 vCPUs (Intel Xeon).", "r²SCAN single point, 9 runs: from 7 s (5 atoms, 100 k-points, spin-polarised) to 24 s (10 atoms, 192 k-points, spin-polarised, light settings) on 4 vCPUs (AMD EPYC), summing to 2.0 min.", "r²SCAN single point, 2 runs (10 atoms, 192 k-points, spin-polarised, light settings): 5 to 6 s each on 16 vCPUs (AMD EPYC).", "r²SCAN relaxation, 3 runs (5 atoms, 6 steps): from 10 s (1,050 k-points) to 14 s (432 k-points, spin-polarised) on 16 vCPUs (AMD EPYC), summing to 36 s.", "r²SCAN single point with band energies (5 atoms, 480 k-points, bands at 374 k-points): 14 s on 4 vCPUs (AMD EPYC).", "Together these used 22 vCPU-minutes."]}}